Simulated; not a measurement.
{"formula": "FeI2", "space_group": "P-3m1", "property": "relaxed structure and ground state", "method": {"name": "HSEsol", "program": "dft", "in_general": "The crystal is relaxed with density functional theory in a plane-wave PAW code, using HSEsol, a hybrid of PBEsol with a quarter of exact exchange at short range, with spin. DFT starts from a learned potential's guess (PET-MAD or PET-OMat) where that lies near the starting structure, and from the starting structure too where the guess goes far. A few collinear magnetic orders are tried wherever a moment survives, and the relaxation keeps the starting symmetry unless such an order lowers it. All this is at 0 K, for perfectly ordered crystals, without zero-point energy, spin–orbit coupling, a Hubbard U or long-range dispersion forces. Here r²SCAN relaxes each crystal first and searches its magnetic orders. HSEsol then relaxes it again on a coarser k-mesh, and its energy is corrected to the usual mesh by the change that r²SCAN shows between the two. In HSE06, where we tested it, that leaves an error of about 2 meV per atom in an insulator, and up to 20 in a metal. Where both functionals give a crystal no moments and a gap of over 0.15 eV, and r²SCAN shows that the coarser mesh displaces its structure, that is corrected in the same way.", "caveats": ["Spin–orbit coupling, which is left out, may narrow this gap. In our tests on 207 iodides, pooled over methods from PBE and r²SCAN to hybrids and G₀W₀, it took 0.2 eV off the gap in the median, and up to 0.5.", "HSEsol keeps HSE06's screening length, which HSE06's authors chose partly by its agreement with 13 solids' measured band gaps, and this crystal may have been among them."]}, "values": {"volume_Å3_per_atom": 32.4, "density_g_per_cm3": 5.29, "formation_energy_eV_per_atom": -0.594, "band_gap_eV": 2.84, "least_direct_gap_eV": 2.9, "magnetic_order": "antiferromagnetic", "net_spin_moment_μB_per_formula_unit": 0.0, "largest_atomic_spin_moment_μB": 3.62}, "structure": {"cell": {"a": 4.02, "c": 6.947}, "sites": [["Fe", "1a", 0, 0, 0], ["I", "2d", "1/3", "2/3", 0.2297]], "relaxed_in": "HSEsol", "starting_structure": "a calculated one from the Materials Project", "before_relaxation": {"space_group": "P-3m1", "cell": {"a": 4.038, "c": 7.041}, "sites": [["Fe", "1a", 0, 0, 0], ["I", "2d", "1/3", "2/3", 0.2272]]}}, "measured": ["Measured at an unlisted temperature: a = 4.040 Å and c = 6.750 Å (Wyckoff, Crystal Structures, volume 1, 1963; COD 9009103). The relaxed volume is 1.9% larger. Only the cell is compared, since that entry's coordinates are uncertain."], "notes_on_the_results": {"notes": ["Relaxed FeI₂: space group P-3m1, 3 atoms in the primitive cell, 32.40 Å³ per atom, 5.29 g/cm³", "Neighbours: Fe has 6 I at 2.82 Å [FeI₆ octahedron]. I has 3 Fe at 2.82 Å.", "The strongest bonds, judged by their lengths, form layers, and the shortest contact between those is I–I at 4.42 Å.", "Formation energy: −0.594 eV per atom, from ferromagnetic bcc Fe (space group Im-3m) and solid I₂ (space group Cmce).", "Magnetism: undecided, since the states that were compared may fill their orbitals differently. The results here are for the one that ends lowest, which is antiferromagnetic, with no net moment. That doubt is from r²SCAN's search. Spins are opposed in 2/3 of the Fe–Fe pairs at 4.02 Å. The moments within atomic spheres, whose radii are about 0.4 of each atom's shortest bond and so grow with it, are Fe ±3.62 μB. r²SCAN searched the magnetic orders from 11 collinear starts, and its best with opposed spins was then relaxed in HSEsol, as were parallel spins. In HSEsol it lies 4.5 meV per Fe below them.", "This state strains the crystal by up to 0.6%, which is averaged out in the structure above.", "r²SCAN had relaxed the crystal to 33.50 Å³ per atom.", "Band gap (HSEsol): 2.84 eV, indirect. The least direct gap is 2.90 eV. That is in the zone of the magnetic cell, which is 4 times as large as the crystal's primitive cell and folds its bands. Spin–orbit coupling, which is left out, may narrow this gap. In our tests on 207 iodides, pooled over methods from PBE and r²SCAN to hybrids and G₀W₀, it took 0.2 eV off the gap in the median, and up to 0.5. On this structure r²SCAN's gap is 0.77 eV, and direct."]}, "run_times": {"this_calculation": ["r²SCAN single point, 15 runs: from 2 s (3 atoms, 196 k-points, light settings) to 50 s (12 atoms, 48 k-points, spin-polarised) on 4 vCPUs, summing to 4.3 min.", "r²SCAN single point, 5 runs (spin-polarised): from 12 s (12 atoms, 64 k-points, light settings) to 35 s (3 atoms, 2,160 k-points) on 16 vCPUs (AMD EPYC), summing to 1.8 min.", "r²SCAN relaxation (3 atoms, 405 k-points, spin-polarised, 9 steps): 2.1 min on 4 vCPUs (Intel Xeon).", "r²SCAN relaxation, 5 runs (spin-polarised): from 35 s (6 atoms, 96 k-points, 9 steps) to 2.2 min (12 atoms, 48 k-points, 12 steps) on 16 vCPUs, summing to 5.6 min.", "HSEsol single point, 2 runs (12 atoms, 48 k-points, spin-polarised): 7.9 to 20 min each on 32 vCPUs.", "HSEsol single point, 3 runs (spin-polarised): from 36 s (3 atoms, 192 k-points) to 14 min (12 atoms, 24 k-points) on 16 vCPUs (AMD EPYC), summing to 16 min.", "PBEsol+U single point, 8 runs (spin-polarised): from 4 s (3 atoms, 36 k-points) to 14 s (12 atoms, 6 k-points) on 4 vCPUs (Intel Xeon), summing to 58 s.", "PBEsol+U search for the lowest filling of the orbitals, 2 runs (spin-polarised, light settings): 32 s (3 atoms, 36 k-points) and 35 s (12 atoms, 6 k-points) on 4 vCPUs (Intel Xeon).", "HSEsol relaxation (12 atoms, 48 k-points, spin-polarised, 6 steps): 49 min on 32 vCPUs (Intel Xeon).", "HSEsol relaxation (3 atoms, 192 k-points, spin-polarised, 5 steps): 6.8 min on 16 vCPUs (AMD EPYC).", "r²SCAN single point with band energies, 2 runs (12 atoms, 96 k-points, spin-polarised): 47 s (bands at 5 k-points) and 55 s (bands at 106 k-points) on 16 vCPUs (AMD EPYC).", "Together these used 50 vCPU-hours."]}}